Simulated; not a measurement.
{"formula": "ScZr2Ag", "space_group": "P4mm", "property": "magnetic ground state among collinear orders", "method": {"name": "r²SCAN", "program": "dft", "known_error": "On metals with no moment on V to Ni or in an f shell in our tests, it told rightly whether a magnet has a net moment or is an antiferromagnet in 4 of 7, gave moments to 7 of 18 that have no magnetic order, and made weak magnets' moments several times too large. Its competing phases and elements may have used any of our builds. Put on one zero, their energies agreed within 0.13 meV per atom in nine of ten, but about one magnetic run in fifty ended in another state."}, "notes": ["The moments are spins alone, and a site's is that within a sphere whose radius is about 0.4 of its atom's shortest bond.", "A label such as Zr1 counts that element's sites, in the structure's order."], "caution": "Some of these results are doubtful; see the notes after them.", "structure": {"cell": {"a": 3.234, "c": 8.353}, "sites": [["Sc", "1a", 0, 0, 0], ["Zr", "1a", 0, 0, 0.4641], ["Zr", "1b", 0.5, 0.5, 0.7231], ["Ag", "1b", 0.5, 0.5, 0.2238]], "relaxed_in": "r²SCAN", "starting_structure": "a calculated one from the Alexandria database"}, "values": {"magnetic_order": "antiferromagnetic", "kind_of_order_is_decided_in_this_method": false, "net_moment_μB_per_formula_unit": 0.0, "site_moments_μB": {"Sc": [0.26, -0.26], "Zr1": [0.08, -0.08], "Zr2": [0.18, -0.18]}, "list_of_orders": [{"order": "the ground state's order (spins opposed in all of the Sc–Zr2 pairs at 6.46 Å)", "energy_meV_per_magnetic_atom": -0.7}, {"order": "parallel spins", "energy_meV_per_magnetic_atom": 0}, {"order": "no moments", "energy_meV_per_magnetic_atom": 18.1}]}, "ground_state": {"method": "r²SCAN", "program": "dft", "energy_above_hull_meV_per_atom": 50}, "notes_on_the_results": {"notes": ["By their coarse meshes of k-points, the list's energies can be several meV off.", "The magnetic order is undecided, since the lowest states are too close to rank with confidence. One of them has a net moment of 0.8 μB per formula unit, and the values are for another. Spins are parallel out to 5.61 Å, and opposed in all of the Sc–Zr2 pairs at 6.46 Å and in none of the Sc–Sc pairs at 6.47 Å. The spins form (001) layers 2.3 to 6.0 Å apart, two up and two down. DFT often gives a metal weak moments that the real one lacks, so this one's may not be real.", "This is the lowest state found from eight collinear starts. The list's distances and energies, per magnetic atom, are from rougher runs with fewer k-points, on the structure relaxed from parallel spins. With the full k-points, and relaxed only where that promised a gain, this state lies 0.4 meV per magnetic atom below parallel spins. Relaxing this order promised next to no gain, so its structure is the one to which the parallel start relaxed. The atoms that count as magnetic here are all of the Sc and half of the Zr."]}}